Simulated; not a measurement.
{"material": "amorphous Ge₁₆Te₈₄", "family": "selector and phase-change alloys", "design": {"base": "Te", "second": "Ge", "second_percent": 16, "third": null, "third_percent": 0, "fourth": null, "fourth_percent": 0}, "nominal_atomic_percent": {"Ge": 16.0, "Te": 84.0}, "method": "One cell of this glass, which learned potentials quenched from the melt and DFT then relaxed. One cell's values scatter about the glass's. The melts were cooled under a load, which was chosen to bring six trial glasses near their measured densities. So fast a quench leaves more disorder than a real glass has, and the composition may really crystallise or unmix. VASP then calculated the cells in r²SCAN+rVV10 at one k-point, without spin. A cell counts as relaxed if no force is over 0.15 eV/Å. A learned potential proposes how the ions follow a strain or a field, and directions in which it slides are pinned. That can leave one cell's modulus a fifth too high. The moduli are Voigt's averages, an upper bound. Neighbours are counted within 0.4 Å of the sum of their covalent radii but not across four-membered rings, and their means are over the atoms. The mean bond length averages each kind of bond's median. The formation energy is from the elements' crystals and molecules, whose runs had their own cutoff and k-meshes, with no correction. The electrons' responses are plain r²SCAN's. The spectrum is of independent electrons on a finer mesh, with the empty bands raised by HSE06's shift. Tauc's line is fitted where α is 100,000 to 400,000 per cm. The index is at 1550 nm, from that spectrum alone. The index leaves out the defects' absorption, below the Tauc gap or under 0.25 eV in r²SCAN. A nearly gapless cell's index can be a fifth from the others'.", "check_against_measurements": {"summary": "Against measurements on chalcogenide films and glasses, this method's mean error, and its root-mean-square error in a change, were: density 3% low and 4% (32 cases, and 1 with no value); Young's modulus 14% low and 20% (32 cases); index 7% high and 11% (18 cases); dielectric constant κ 4% high and 24% (8 cases, and 2 with no value); Tauc gap 22% low and 29% (27 cases). Over amorphous materials of all sorts, they were 1% high and 2% for 50 bond lengths, and 1% high and 13% for 53 coordination numbers. Between like materials the Tauc gap did no better than predicting no change. There were too few cases to judge dielectric constant κ. No formation energy or thermal conductivity was compared.", "properties": {"density": {"bar": "met", "least_change_taken_as_resolved": "10%"}, "Young's modulus": {"bar": "missed, with an error in a change of 20%, against a bar of 13% and 44% for predicting no change", "least_change_taken_as_resolved": "22%"}, "refractive index": {"bar": "missed, with an error in a change of 11%, against a bar of 3.5% and 22% for predicting no change", "least_change_taken_as_resolved": "13%"}, "mean bond length": {"bar": "missed, with an error in a change of 2.7% among films, against a bar of 2% and 22% for predicting no change", "least_change_taken_as_resolved": "4%"}, "mean coordination number": {"bar": "missed, with an error in a change of 13% (15% among films), against a bar of 10% and 69% for predicting no change", "least_change_taken_as_resolved": "17%"}}, "failed": {"Tauc gap, between like materials": "an error in a change of 29%, against a bar of 9% and 24% for predicting no change"}}, "atoms_in_the_cell": {"Ge": 16, "Te": 84}, "density_g_per_cm3": 5.391, "youngs_modulus_gpa": 14.851, "mean_coordination": 2.42, "mean_bond_length_angstrom": 2.726, "formation_energy_ev_per_atom": 0.095, "refractive_index": 4.098, "tauc_gap_ev": 0.741, "bulk_modulus_gpa": 13.958, "shear_modulus_gpa": 5.614, "hse06_gap_between_levels_at_gamma_ev": 0.323, "failures": ["It gave no response to a field. Its gap in r²SCAN is under 0.25 eV, which is too narrow for a finite field."], "structure_from_the_learned_potential": {"cubic_cell_side_angstrom": 15.261, "positions_angstrom": {"Ge": [[12.602, 11.143, 9.783], [13.381, 6.798, 2.259], [7.558, 0.011, 3.89], [1.334, 6.634, 4.484], [10.521, 13.737, 2.98], [8.146, 9.839, 3.216], [9.681, 9.342, 0.221], [6.826, 12.256, 6.01], [10.731, 3.911, 6.798], [13.494, 13.703, 5.65], [1.125, 13.094, 3.457], [3.189, 14.873, 12.75], [12.504, 7.682, 8.943], [0.982, 12.585, 15.136], [7.425, 1.303, 10.639], [8.171, 4.023, 13.247]], "Te": [[1.672, 8.931, 5.862], [2.735, 11.08, 3.174], [10.004, 13.829, 11.335], [8.061, 0.589, 1.402], [12.223, 13.796, 7.945], [5.844, 1.889, 4.692], [13.171, 4.273, 5.495], [10.253, 5.377, 14.099], [14.064, 6.88, 5.869], [8.571, 8.163, 9.449], [15.131, 10.921, 13.418], [8.208, 11.338, 1.079], [10.984, 5.543, 8.936], [12.282, 12.029, 4.151], [12.132, 10.182, 0.023], [6.065, 13.17, 3.659], [14.268, 15.136, 9.208], [2.389, 4.288, 9.858], [12.759, 4.21, 2.612], [13.287, 2.017, 13.031], [2.504, 7.381, 7.996], [14.912, 6.609, 9.141], [0.672, 12.888, 6.0], [14.182, 4.595, 12.336], [8.797, 1.487, 12.93], [5.352, 2.987, 10.57], [9.047, 10.814, 9.584], [4.325, 5.818, 13.626], [4.926, 0.692, 14.328], [14.457, 12.619, 1.769], [4.867, 11.023, 9.366], [5.599, 8.812, 14.131], [12.195, 0.517, 2.366], [5.099, 7.537, 1.436], [14.952, 7.717, 11.763], [12.152, 8.664, 11.348], [0.49, 4.689, 14.558], [9.158, 1.788, 8.717], [12.789, 7.278, 15.066], [2.037, 1.36, 6.569], [7.858, 14.187, 7.614], [6.466, 13.682, 13.745], [11.161, 2.022, 10.829], [2.789, 9.305, 13.883], [4.11, 12.404, 12.628], [3.147, 13.714, 8.915], [11.856, 7.938, 4.1], [8.889, 10.665, 5.553], [2.629, 15.109, 2.689], [5.287, 7.109, 7.405], [10.98, 12.948, 15.02], [5.748, 8.256, 9.889], [0.511, 7.786, 2.237], [4.554, 0.206, 6.934], [6.834, 14.041, 10.327], [0.976, 1.556, 1.369], [7.408, 4.74, 2.149], [6.825, 3.827, 6.437], [2.725, 3.481, 13.39], [11.446, 2.869, 15.021], [8.833, 5.329, 5.333], [3.584, 3.834, 2.873], [12.442, 13.678, 12.79], [13.753, 0.823, 4.626], [2.486, 4.015, 7.102], [9.446, 2.776, 2.376], [15.222, 10.795, 9.164], [9.515, 7.743, 2.338], [4.21, 6.178, 4.133], [9.164, 11.356, 12.355], [0.845, 3.759, 3.197], [1.067, 12.267, 11.234], [5.652, 9.228, 3.571], [0.864, 14.895, 13.908], [9.727, 15.076, 5.238], [4.586, 10.998, 6.655], [8.755, 8.045, 13.459], [6.225, 3.853, 15.084], [12.384, 9.774, 7.422], [2.712, 0.76, 10.438], [2.687, 7.353, 11.795], [3.441, 11.798, 0.542], [7.345, 4.905, 10.947], [13.298, 2.463, 9.022]]}}, "structure_relaxed_by_dft": {"cubic_cell_side_angstrom": 15.411, "positions_angstrom": {"Ge": [[12.849, 11.012, 10.308], [13.335, 6.808, 2.403], [7.644, 0.18, 3.869], [1.276, 6.486, 4.628], [10.429, 13.332, 3.455], [8.049, 9.898, 2.897], [9.85, 9.605, 0.021], [6.947, 12.408, 5.747], [10.811, 4.054, 6.758], [13.766, 13.88, 5.884], [1.217, 13.302, 3.401], [3.164, 14.886, 12.834], [12.712, 7.527, 8.964], [0.888, 12.587, 15.213], [7.681, 1.449, 10.891], [8.202, 4.144, 13.586]], "Te": [[2.082, 8.827, 5.702], [2.861, 11.326, 3.093], [10.405, 14.218, 11.347], [8.491, 0.78, 1.501], [12.492, 13.811, 8.166], [6.016, 2.094, 4.732], [13.438, 4.391, 5.827], [10.238, 5.595, 14.446], [13.964, 7.105, 5.992], [8.718, 8.462, 9.481], [15.21, 10.902, 13.446], [8.256, 11.542, 0.869], [10.839, 5.693, 8.915], [12.602, 12.118, 4.424], [12.318, 10.48, 0.126], [6.105, 13.504, 3.515], [14.461, 15.074, 9.624], [1.824, 4.177, 10.081], [12.793, 4.226, 2.843], [13.316, 2.235, 13.694], [2.701, 7.611, 8.103], [15.053, 6.228, 9.129], [0.836, 13.09, 5.965], [14.256, 4.684, 12.628], [8.999, 1.678, 13.165], [5.665, 3.09, 10.786], [9.209, 11.138, 9.616], [4.307, 5.404, 13.737], [5.008, 0.375, 14.42], [14.623, 12.786, 1.807], [4.987, 11.415, 9.254], [5.835, 8.781, 14.041], [11.642, 0.491, 2.98], [5.06, 7.539, 1.063], [15.31, 7.56, 11.644], [12.505, 8.447, 11.496], [0.26, 5.325, 14.915], [9.408, 1.848, 9.003], [12.864, 7.405, 15.372], [2.142, 1.592, 6.46], [7.919, 14.151, 7.419], [6.785, 13.796, 13.486], [11.442, 2.117, 11.087], [3.209, 9.198, 13.175], [3.754, 12.332, 12.466], [3.09, 14.052, 8.922], [11.777, 7.907, 4.255], [9.018, 10.91, 5.115], [2.548, 15.405, 2.501], [5.449, 7.204, 7.884], [11.3, 13.188, 15.138], [5.927, 8.715, 10.115], [0.353, 7.703, 2.433], [4.493, 0.225, 7.035], [6.764, 14.411, 10.798], [0.595, 1.374, 1.169], [7.236, 5.149, 2.017], [7.176, 3.917, 6.446], [2.346, 3.531, 14.325], [11.421, 3.135, 0.194], [9.076, 5.555, 5.177], [3.353, 3.546, 2.736], [12.716, 13.932, 12.887], [13.764, 0.827, 4.765], [2.673, 4.106, 7.431], [9.202, 3.205, 2.771], [15.151, 10.466, 8.95], [9.563, 7.94, 2.042], [3.876, 5.97, 3.871], [9.521, 11.725, 12.351], [0.6, 3.739, 2.897], [1.183, 12.072, 11.331], [5.676, 9.025, 3.422], [0.787, 14.916, 13.966], [9.786, 15.2, 5.441], [4.917, 10.972, 6.573], [9.065, 8.291, 13.367], [6.237, 3.629, 15.391], [12.655, 9.974, 7.741], [2.703, 0.838, 10.623], [2.914, 6.825, 11.593], [3.363, 11.878, 0.404], [7.442, 5.14, 11.291], [13.643, 2.266, 9.333]]}}, "run_times": ["melt and quench on a learned NEP in LAMMPS, and an anneal on PET-MAD-S 1.6, 6 runs (100 atoms): 954 to 1,397 s each on 4 vCPUs (AMD EPYC).", "r²SCAN+rVV10 relaxation in VASP, 6 runs (100 atoms): 1,160 to 2,448 s each on 16 vCPUs (AMD EPYC, Intel Xeon).", "a step, with no result, 4 runs: 93 to 206 s each on 16 vCPUs (AMD EPYC, Intel Xeon).", "r²SCAN+rVV10 elastic constants in VASP, 6 runs (100 atoms): 974 to 2,295 s each on 16 vCPUs (AMD EPYC, Intel Xeon).", "HSE06 levels in VASP, 4 runs (100 atoms): 259 to 771 s each on 16 vCPUs (AMD EPYC).", "r²SCAN optical spectrum in VASP, 4 runs (100 atoms): 597 to 885 s each on 16 vCPUs (AMD EPYC, Intel Xeon)."]}